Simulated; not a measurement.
{"film": "amorphous In–Ga oxide (In:Ga = 3:1)", "defect": "an oxygen vacancy", "method": "Plane-wave PAW DFT in VASP 6.6.1, with the potentials In_d, Ga_d_GW, Zn, O and H, at 450 eV, in a periodic amorphous cell of about 72 metal atoms, made self-consistent at the one k-point (¼, ¼, ¼). Each run begins with a rough one in PBEsol, which in a charged cell gives a BRMIX warning, as it starts from neutral atoms. Every run is a single point at a structure that r²SCAN relaxed in our DFT code, in a cell that a learned potential had quenched. A defect's structure is a minimum from a search about one site. It needn't be the lowest there, nor its charge the stable one. The cell has one defect for about 100 O, and a uniform background cancels any charge. Its O are matched to the perfect film's by the least movement, which also names any vacant site, and a distance from the defect is from the nearest of that site and its H. r²SCAN and LAK are meta-GGAs, and HSE06 is a screened hybrid. A shift is a core electron's binding energy, as XPS sees it, less its element's mean in the perfect cell. An initial-state shift has no hole, and is that of the depth of r²SCAN's 1s level, for the metals too. A shift with the hole comes from the cost in total energy of taking an electron from one atom's O 1s, In 3d, Ga 2p or Zn 2p shell and out of the cell, while the valence electrons relax, without spin, and the atoms and the other core electrons are held. That cost less the 1s level's depth is set against its mean over eight O, or two atoms of that metal, drawn at random from the perfect cell, and the difference is added to the initial-state shift. A defect's cell is aligned with the perfect one on the levels of the half of the atoms that lie furthest from the defect. The atoms described are any hydroxyl's O, the nearest metal to any H on metal and, where electrons are trapped, the nearby metal or pair of metals whose spheres gain most s electrons in r²SCAN. Beside an H, those must also match the metals that hold the electrons in our DFT code. If that leaves no O or no metal, the most changed one is added, which is that within 4 Å whose 1s level the defect moves most, up or down. In, Ga and Zn count as bonded to O within 2.65, 2.35 and 2.5 Å, and to H within 2.45, 2.2 and 2.25, and H to O within 1.3.", "film's_making": "The film is modelled by 8 cubic, periodic and stoichiometric cells of 180 atoms, with no surface and no hydrogen of their own. A learned potential cooled each from a melt, at 10 K/ps from 1,900 to 700 K, at no pressure. r²SCAN relaxed the cells to zero pressure, though a cube keeps a shear stress of about 1 GPa, and aged them: it put a vacancy (neutral, and +2) or a proton at each O, or a hydride beside each metal atom, relaxed, undid that and relaxed again, and kept any form that was over 0.04 eV lower with no O–O or metal–metal bond. A wider search can still find lower ones. A sputtered or ALD film isn't made so, and its structure may differ.", "known_errors": "An initial-state shift can have the wrong sign beside a defect: in our first 450 or so defects, r²SCAN's hole added 0.4 to 1.0 eV at a hydroxyl, and took 0.3 to 1.0 eV from a metal with trapped electrons, 0.2 ± 0.1 from a hydride's metal and 0.1 ± 0.2 from an O beside a vacancy. Beside a charged defect that was alone, with no free carriers, the shifts would be roughly 0.2 eV higher for each positive charge and lower for each negative one, which can be 100% of them, and that isn't added. The few drawn atoms leave the zero of the shifts with a hole unsure by about 0.04 eV, or 8% of a shift of 0.5 eV. In five defects' cells, a cutoff of 600 eV or four k-points moved r²SCAN's shifts by at most 0.01 eV, or 2% of their mean size. Between gases, such shifts were within about 5% of those of PySCF with all electrons, though each metal had only two or three gases. No larger cell was tried, and no second code has repeated a film.", "lab_check": "Against hydroxyls' measured O 1s shifts in eight crystalline hydroxides and oxyhydroxides, r²SCAN's were 14% (0.16 eV) off on average, mostly too small, which passes our bar of 25%. LAK's and HSE06's were 12% off. In amorphous InGaZnO₄, ZnGa₂O₄ and ZnAl₂O₄, seven separations of O 1s from a metal's line, less the same in that metal's own oxide, were 92% (0.23 eV) off in r²SCAN, which misses that bar, though the sources themselves scatter by 0.1 to 0.3 eV. The shifts of metal–metal bonds in GaSe and InSe had the right sign and were 33% too small, but are too few for a test. No shift at a vacancy or a hydride was checked.", "series": "XPS shifts: oxygen vacancies in amorphous In–Ga oxide (In:Ga = 3:1)", "cell": {"name": "cell 5, site 78", "atoms_with_no_defect": "In54 Ga18 O108", "side_Å": 13.21, "film's_density_g/cm³": 6.51}, "charge": "+2", "metals_about_the_vacant_site_in_the_perfect_film": "In3Ga", "atoms_within_4_Å_of_the_defect_or_described_below,_by_their_numbers_in_this_cell,_xyz_in_Å": "the vacant site: 0.00 0.00 0.00; O 149: -0.98 0.35 -1.54; O 132: 0.38 -1.94 -0.12; In 38: 1.06 -0.56 -1.60; In 11: -1.58 -1.27 -0.03; Ga 67: 1.23 1.13 1.42; O 112: 0.20 2.25 0.29; O 145: 2.46 0.45 -0.02; In 41: -1.78 1.88 -0.30; O 77: -0.02 0.39 2.61; O 110: -2.66 0.26 0.86; O 160: 2.27 -0.43 2.47; O 148: 2.04 1.07 -2.71; O 137: 0.01 -1.72 -3.19; O 155: -2.35 -2.18 -1.75; Ga 66: 3.42 -0.83 1.04; Ga 64: 0.73 -1.25 3.43; In 7: -1.83 -0.64 -3.29; O 86: 2.70 -1.48 -2.34; O 105: -2.44 -2.73 1.28; In 25: 1.52 -3.56 0.62; O 92: 2.37 2.42 2.12", "atoms": [{"line": "O 1s of atom 145", "is": "the most changed O within 4 Å", "neighbours_(and_how_many_O_each_metal_has)": "Ga at 1.92 Å (4 O), Ga at 2.00 Å (5 O), In at 2.32 Å (6 O), In at 2.34 Å (6 O)", "from_the_defect_Å": 2.5, "in_the_perfect_film": "Ga at 1.88 Å (4 O), Ga at 2.15 Å (6 O), In at 2.18 Å (6 O), In at 2.38 Å (6 O)", "moved_from_there_Å": 0.21, "initial-state_shift_in_r²SCAN_eV": 0.6, "of_which_the_change_from_the_perfect_film_eV": 0.39, "shift_with_the_hole_eV": {"r²SCAN": 0.54, "LAK": 0.56, "HSE06": 0.53}}, {"line": "Ga 2p of atom 67", "is": "the most changed metal within 4 Å", "neighbours": "O at 1.86, 1.88, 1.90, 2.00 and 2.15 Å; nearest metal Ga at 2.96 Å", "from_the_defect_Å": 2.19, "in_the_perfect_film": "O at 1.93, 1.94, 1.95, 2.01, 2.11 and 2.15 Å; nearest metal Ga at 3.01 Å", "moved_from_there_Å": 0.19, "initial-state_shift_in_r²SCAN_eV": 0.11, "of_which_the_change_from_the_perfect_film_eV": 0.19, "shift_with_the_hole_eV": {"r²SCAN": 0.08, "LAK": 0.09, "HSE06": 0.08}}], "other_atoms_within_4_Å": {"columns": "the atom (and its neighbours), its distance from the defect in Å, its initial-state shift in r²SCAN, and the change in that from the perfect film, in eV", "rows": ["O 149 (In4) 1.86 0.46 -0.05", "O 132 (In3, was In4) 1.98 0.13 -0.14", "In 38 (6 O) 2.00 -0.19 0.03", "In 11 (5 O) 2.03 0.07 0.10", "O 112 (In2Ga) 2.28 0.25 0.31", "In 41 (5 O) 2.61 0.24 0.00", "O 77 (InGa2) 2.64 -0.22 0.34", "O 110 (In4) 2.80 -0.07 0.32", "O 160 (InGa3) 3.38 -0.02 0.01", "O 148 (In4) 3.55 0.29 0.16", "O 137 (In3) 3.63 -0.65 -0.11", "O 155 (In4, was In3) 3.65 0.08 0.36", "Ga 66 (4 O) 3.67 0.21 0.08", "Ga 64 (5 O) 3.72 -0.40 -0.05", "In 7 (6 O) 3.81 -0.06 0.15", "O 86 (In3) 3.87 -0.60 -0.10", "O 105 (In3Ga) 3.88 0.81 -0.15", "In 25 (6 O) 3.93 0.03 0.06", "O 92 (In3Ga) 3.99 -0.08 0.17"]}, "initial-state_shifts_in_r²SCAN_of_the_cell's_107_O": {"mean_change_from_the_perfect_film_of_the_13_within_4_Å_eV": 0.12, "greatest_eV": {"here": 0.9, "at_the_same_sites_in_the_perfect_film": 0.96}, "number_over_+0.8_eV": {"here": 2, "at_the_same_sites_in_the_perfect_film": 1}}, "rough_addition_to_the_shifts_beside_the_defect_if_it_were_alone,_with_no_background_or_free_carriers,_as_a_point_charge_in_the_film's_calculated_static_permittivity_eV": 0.34, "mean_seconds_for_one_hole_on_16_vCPUs,_with_the_last_two_starting_from_r²SCAN's_orbitals": {"the start in PBEsol": 338, "r²SCAN": 554, "LAK": 680, "HSE06": 2718}, "run_times": ["r²SCAN ground state, with core levels and field gradients, in VASP, 2 runs (179 to 180 atoms): 562 to 904 s each on 16 vCPUs (AMD EPYC).", "single points with a core hole in r²SCAN, then LAK, then HSE06, in VASP, 2 runs (179 atoms): 4,066 to 4,517 s each on 16 vCPUs (AMD EPYC).", "LAK ground state, with core levels and field gradients, in VASP (179 atoms): 1,007 s on 16 vCPUs (AMD EPYC).", "HSE06 ground state, with core levels and field gradients, in VASP (179 atoms): 2,659 s on 16 vCPUs (AMD EPYC)."]}